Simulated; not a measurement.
{"formula": "BaSr2GeO", "space_group": "P4/mmm", "property": "electric field gradients and quadrupole couplings", "method": {"name": "r²SCAN+rVV10", "program": "dft", "known_error": "These runs use's own PAW data, which differ from the ground state's."}, "notes": ["The gradients are for atoms at rest. Vzz is the tensor's principal value of largest size. A coupling is the size of eQVzz/h, for the isotope's tabulated quadrupole moment Q (Stone, IAEA, INDC(NDS)-0833, 2021)."], "caution": "Some of these results are doubtful; see the notes after them.", "values": {"sites": {"Ba": {"Vzz_1e21_V_per_m2": -10.8, "asymmetry": 0.0, "isotope": "137Ba", "quadrupole_coupling_size_MHz": 61.4, "highest_NQR_line_MHz": 30.7}, "Sr": {"Vzz_1e21_V_per_m2": -9.07, "asymmetry": 0.04, "isotope": "87Sr", "quadrupole_coupling_size_MHz": 66.9, "highest_NQR_line_MHz": 11.1}, "Ge": {"Vzz_1e21_V_per_m2": 4.78, "asymmetry": 0.0, "isotope": "73Ge", "quadrupole_coupling_size_MHz": 22.7, "highest_NQR_line_MHz": 3.78}, "O": {"Vzz_1e21_V_per_m2": -2.18, "asymmetry": 0.0, "Vzz_axis": "along c (towards a neighbouring Ba)", "isotope": "17O", "quadrupole_coupling_size_MHz": 1.35, "highest_NQR_line_MHz": 0.405}}}, "structure": {"cell": {"a": 5.084, "c": 5.257}, "sites": [["Ba", "1a", 0, 0, 0], ["Sr", "2e", 0, 0.5, 0.5], ["Ge", "1c", 0.5, 0.5, 0], ["O", "1b", 0, 0, 0.5]], "relaxed_in": "r²SCAN+rVV10", "starting_structure": "a calculated one from the Alexandria database"}, "ground_state": {"method": "r²SCAN+rVV10", "program": "dft", "energy_above_hull_meV_per_atom": 63, "magnetic_order": "none"}, "notes_on_the_results": {"notes": ["By Löwdin's projections in the DFT code, O's p orbital along the axis of Vzz holds 1.68 electrons, and the two across it 1.66 each on average. These counts move charge from anions to cations, so they compare only between sites with like neighbours, and to about 0.03 electron. In our tests an imbalance of under 0.2 electron followed the gradient poorly.", "At Ba, Sr and Ge, a coarser mesh of k-points may change the gradient by up to a quarter, or by 0.04 × 10²¹ V/m² where it is small.", "The remaining notes are on the crystal's structure and ground state.", "The ground state's bands, in r²SCAN+rVV10, touch or overlap only slightly, and that functional can close a real gap."]}, "run_times": {"this_property": ["r²SCAN+rVV10 single point with electric field gradients (5 atoms, 2,816 k-points): 60 s on 4 vCPUs (Intel Xeon).", "r²SCAN+rVV10 single point with electric field gradients on a coarser k-mesh as a check (5 atoms, 1,296 k-points): 17 s on 4 vCPUs (Intel Xeon).", "r²SCAN+rVV10 single point (5 atoms, 288 k-points): 11 s on 4 vCPUs (AMD EPYC).", "Together these used 5.9 vCPU-minutes."]}}